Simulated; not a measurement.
{"series": "Cu(CH3NC(CH3)NCH2)* → Cu* + CH3NC(CH3)NCH2*, on the clean faces of conductors", "what_changes": "the face", "about": "These values are gathered from the members' own records, and the series may have further members that aren't given here. A pair of members is compared in the methods that have both. The methods disagree on it if two put it in opposite orders, each by more than any stated margin, and it's otherwise too close to tell if one is within that margin. Signs are counted likewise. A percentage is null where the mean size is within the margin. Agreement between methods doesn't show that they're right.", "quantities": [{"quantity": "the reaction's energy, in eV", "methods_and_checks": ["Plane-wave PAW DFT. rev-vdW-DF2 made the structures and vibrations, from starts that learned potentials proposed, and r²SCAN+rVV10, optB88-vdW and RPBE are single points on those structures. optB88-vdW is close kin to rev-vdW-DF2, so their agreement shows little, and RPBE has no dispersion, so it binds large fragments too weakly. A star marks what is adsorbed. Each fragment is alone in its cell on a clean face, where a film that grows is crowded and rough. Energies are electronic, with no zero-point energy unless they say so. Against 9 binding energies of H, O and small molecules on Ru, Rh and Ir, derived from measurements, the mean absolute error was 0.33 eV (29% of the mean size) in rev-vdW-DF2, 0.49 (43%) in r²SCAN+rVV10, 0.33 (29%) in optB88-vdW and 0.29 (25%) in RPBE. In rev-vdW-DF2, all of them were too strong. RPBE's error is mostly that of NH₃ and two alkanes, which it binds too weakly or not at all. In rev-vdW-DF2, 7 differences between them of over 0.2 eV (0.61 on average) were 25% off, and 100% had the right sign. So rev-vdW-DF2 missed our pass mark (0.2 eV and 25%, with differences under 50% off and 85% right in sign). Trends between faces are barely tested. No measured case had a halogen, a precursor or a large ligand, or was on Mo or a compound. In all 26 whole reactions that were checked against tabulated enthalpies (of metal halides, carbonyls and RuO₄), all four methods put the way from the gaseous precursor to the film too far uphill, by a mean 1.6 to 1.9 eV a molecule (47% to 57% of the mean size). Their spread doesn't show this error, and how it's shared among the steps is unknown."], "members": [{"member": "Cu(111)", "rev-vdW-DF2": 0.1, "r²SCAN+rVV10": 0.14, "optB88-vdW": 0.06, "RPBE": 0.32}, {"member": "η₂-CuAl(001)", "rev-vdW-DF2": -0.13, "r²SCAN+rVV10": 0.12, "optB88-vdW": -0.23, "RPBE": -0.32}, {"member": "θ-CuAl₂(001)", "note": "Cu* moves distant atoms of the slab by up to 0.63 Å, so its energy may include a change of the face itself.", "rev-vdW-DF2": -0.3, "r²SCAN+rVV10": -0.51, "optB88-vdW": -0.34, "RPBE": -0.03}], "agreement": {"margin": 0.05, "all methods but RPBE": {"on_each_member's_sign": {"agree": 2, "disagree": 1}, "on_each_pair's_order": {"agree": 2, "disagree": 0, "too_close_to_tell": 1}}, "all methods": {"on_each_member's_sign": {"agree": 1, "disagree": 1, "too_close_to_tell": 1}, "on_each_pair's_order": {"agree": 1, "disagree": 1, "too_close_to_tell": 1}}, "r²SCAN+rVV10 against rev-vdW-DF2": {"on_each_member's_sign": {"agree": 2, "disagree": 1}, "on_each_pair's_order": {"agree": 2, "disagree": 0, "too_close_to_tell": 1}, "mean_difference": 0.0267, "mean_absolute_difference_as_percent_of_the_mean_size": 94.3, "mean_absolute_difference_in_changes_between_members_as_percent_of_their_mean_size": 115.0}, "optB88-vdW against rev-vdW-DF2": {"on_each_member's_sign": {"agree": 3, "disagree": 0}, "on_each_pair's_order": {"agree": 3, "disagree": 0}, "mean_difference": -0.06, "mean_absolute_difference_as_percent_of_the_mean_size": 34.0, "mean_absolute_difference_in_changes_between_members_as_percent_of_their_mean_size": 15.0}, "RPBE against rev-vdW-DF2": {"on_each_member's_sign": {"agree": 2, "disagree": 0, "too_close_to_tell": 1}, "on_each_pair's_order": {"agree": 2, "disagree": 1}, "mean_difference": 0.1, "mean_absolute_difference_as_percent_of_the_mean_size": 128.3, "mean_absolute_difference_in_changes_between_members_as_percent_of_their_mean_size": 115.0}}}, {"quantity": "the barrier, as the rise from the reactants to the highest of them, the top and the products, in eV", "methods_and_checks": ["Plane-wave PAW DFT. rev-vdW-DF2 made the structures and vibrations, from starts that learned potentials proposed, and r²SCAN+rVV10, optB88-vdW and RPBE are single points on those structures. optB88-vdW is close kin to rev-vdW-DF2, so their agreement shows little, and RPBE has no dispersion, so it binds large fragments too weakly. A star marks what is adsorbed. Each fragment is alone in its cell on a clean face, where a film that grows is crowded and rough. Energies are electronic, with no zero-point energy unless they say so. Against 15 barriers of small molecules on Ru, Rh, Ir and NiAl, derived from measurements (three are those of functionals that match molecular beams, one of them RPBE), the mean absolute error was 0.41 eV (46% of the mean size) in rev-vdW-DF2, 0.50 (55%) in r²SCAN+rVV10, 0.35 (39%) in optB88-vdW and 0.16 (18%) in RPBE. On average rev-vdW-DF2 put the 7 from the gas 0.56 eV (77%) too low, the 5 splittings on the surface 0.29 eV (31%) too low and the 3 recombinations 0.28 eV (22%) too high. In rev-vdW-DF2, 29 differences between them of over 0.2 eV (0.87 on average) were 58% off, and 86% had the right sign. So rev-vdW-DF2 missed our pass mark (0.2 eV and 25%, with differences under 50% off and 85% right in sign). RPBE met it. Trends between faces are barely tested. No measured case had a halogen, a precursor or a large ligand, or was on Mo or a silicide. In all 26 whole reactions that were checked against tabulated enthalpies (of metal halides, carbonyls and RuO₄), all four methods put the way from the gaseous precursor to the film too far uphill, by a mean 1.6 to 1.9 eV a molecule (47% to 57% of the mean size). Their spread doesn't show this error, and how it's shared among the steps is unknown."], "members": [{"member": "Cu(111)", "rev-vdW-DF2": 0.29, "r²SCAN+rVV10": 0.31, "optB88-vdW": 0.26, "RPBE": 0.62}, {"member": "η₂-CuAl(001)", "rev-vdW-DF2": 0.64, "r²SCAN+rVV10": 0.92, "optB88-vdW": 0.54, "RPBE": 0.51}, {"member": "θ-CuAl₂(001)", "note": "On the lowest proposed path DFT found no saddle, and its start relaxed straight to the products. Cu* moves distant atoms of the slab by up to 0.63 Å, so its energy may include a change of the face itself.", "rev-vdW-DF2": 0.18, "r²SCAN+rVV10": 0.2, "optB88-vdW": 0.11, "RPBE": 0.46}], "agreement": {"margin": 0.05, "all methods but RPBE": {"on_each_member's_sign": {"agree": 3, "disagree": 0}, "on_each_pair's_order": {"agree": 3, "disagree": 0}}, "all methods": {"on_each_member's_sign": {"agree": 3, "disagree": 0}, "on_each_pair's_order": {"agree": 1, "disagree": 1, "too_close_to_tell": 1}}, "r²SCAN+rVV10 against rev-vdW-DF2": {"on_each_member's_sign": {"agree": 3, "disagree": 0}, "on_each_pair's_order": {"agree": 3, "disagree": 0}, "mean_difference": 0.107, "mean_absolute_difference_as_percent_of_the_mean_size": 28.8, "mean_absolute_difference_in_changes_between_members_as_percent_of_their_mean_size": 56.5}, "optB88-vdW against rev-vdW-DF2": {"on_each_member's_sign": {"agree": 3, "disagree": 0}, "on_each_pair's_order": {"agree": 3, "disagree": 0}, "mean_difference": -0.0667, "mean_absolute_difference_as_percent_of_the_mean_size": 18.0, "mean_absolute_difference_in_changes_between_members_as_percent_of_their_mean_size": 15.2}, "RPBE against rev-vdW-DF2": {"on_each_member's_sign": {"agree": 3, "disagree": 0}, "on_each_pair's_order": {"agree": 1, "disagree": 1, "too_close_to_tell": 1}, "mean_difference": 0.16, "mean_absolute_difference_as_percent_of_the_mean_size": 66.7, "mean_absolute_difference_in_changes_between_members_as_percent_of_their_mean_size": 100.0}}}]}